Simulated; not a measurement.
{"formula": "BaPa4O10", "space_group": "I4/mmm", "property": "orbital make-up of the electronic states", "method": {"name": "r²SCAN, with Löwdin's projections of the states", "program": "our DFT code", "known_error": "In our tests on 61 crystals, our DFT code and VASP agreed within 0.05 eV on a centre and 1 point on a share nine times in ten, but another choice of orbitals often changes a share by 10 to 60% of itself, and typically moves a centre by 0.1 eV, or by 0.3 for an early metal's d and 0.7 for a metal's p."}, "notes": ["Our DFT code projects the states on free atoms' orbitals, made orthogonal by Löwdin's method, and our own script averages over energy, so counts and shares are approximate.", "A shell's centre is the mean energy of the middle 80% of its filled states, over all its element's atoms, and its marks are the means around their 10% and 90% points. Its count includes its share of the bonds, so a formally empty shell has one too.", "What a shell has below the lowest energy that is counted, as in the 2s bands of N, O and F, is left out, so its count can be short.", "Energies are from the Fermi level, and states are counted down to −12 eV, or −17 for Ba 5p. A shell may have gaps between its marks, so its centre is a mean and needn't be a level. Weight in a distant band can pull a mark far out, and the centre too.", "In reality the 5f states of Pa are much changed by spin–orbit coupling and by correlation, which are left out, so their figures are only a rough guide.", "Densities of states are of both spins, and are converged to about 5%, except beside narrow peaks and in dips. Those at the Fermi level are averaged over about 0.1 eV, so beside a steep edge they take in its tail.", "The rest of the states lies in shells that aren't named, such as most elements' outer s, or in no orbital, as between the atoms. Most metals' empty p shells aren't projected on, so their neighbours' counts and shares take in part of that weight.", "The empty d shell of Ba is projected on for the shares, and not for the counts.", "The d shells of Ba and Pa are wide enough to take in part of the neighbours' states, so their weight in the filled states and at the Fermi level can be too high.", "These states are calculated without spin–orbit coupling, which would split Ba 5p.", "The remaining notes are on the crystal's structure and ground state.", "Few compounds of Pa have been made, so a missing competing phase is likelier than usual.", "A partly filled 5f shell has several states in r²SCAN, and a calculation can end in one that is up to 0.1 eV per atom above the lowest, with another gap and another ranking of the magnetic orders.", "r²SCAN can give a metal moments that are too large, or that the real one lacks, and can choose the wrong order."], "caution": "The crystal's structure or ground state is in some doubt; see the notes after the results.", "structure": {"cell": {"a": 3.85, "c": 28.711}, "sites": [["Ba", "2a", 0, 0, 0], ["Pa", "4e", 0, 0, 0.2016], ["Pa", "4e", 0, 0, 0.3969], ["O", "4d", 0, 0.5, 0.25], ["O", "8g", 0, 0.5, 0.0654], ["O", "8g", 0, 0.5, 0.1566]], "relaxed_in": "r²SCAN", "starting_structure": "a calculated one from the Alexandria database"}, "values": {"filled_shells": {"Ba 5p": {"electrons_per_atom": 5.8, "centre_eV": -13.11, "lower_mark_eV": -13.5, "upper_mark_eV": -11.0}, "Pa 6d": {"electrons_per_atom": 1.5, "centre_eV": -6.58, "lower_mark_eV": -7.8, "upper_mark_eV": -4.8}, "Pa 5f": {"electrons_per_atom": 1.6, "centre_eV": -3.93, "lower_mark_eV": -6.4, "upper_mark_eV": -0.2}, "O 2p": {"electrons_per_atom": 4.6, "centre_eV": -5.49, "lower_mark_eV": -7.3, "upper_mark_eV": -4.0}}, "states_at_the_fermi_level_per_eV_per_atom": 0.3, "mean_states_per_eV_per_atom_in_ranges_from_the_fermi_level": {"−1.5 to 0 eV": 0.089, "−0.3 to 0 eV": 0.31, "0 to 0.3 eV": 0.83, "0 to 1.5 eV": 1.98}, "shares_at_the_fermi_level_percent": {"Pa 5f": 88, "Pa 6d": 5, "Ba 5d": 4, "O 2p": 3, "the rest": 1}, "states_at_the_fermi_level_per_eV_per_atom_of_its_element": {"Ba 5d": 0.19, "Pa 6d": 0.053, "Pa 5f": 0.99, "O 2p": 0.013}}, "ground_state": {"method": "r²SCAN", "program": "our DFT code", "energy_above_hull_meV_per_atom": 12, "magnetic_order": "ferromagnetic", "kind_of_order_is_decided_in_this_method": false}, "notes_on_the_results": {"notes": ["Within 1.5 eV of the Fermi level the density of states, per eV and atom and averaged over about 0.1 eV, is highest (2.96) at +1.00 eV. It stays above half of that from +0.33 to +1.48 eV. Unaveraged, it is under 0.002, as in a gap or a very light band, from about −2.78 to −0.48 eV.", "The remaining notes are on the crystal's structure and ground state.", "The ground state's moments on protactinium are the spins alone, without the orbital moments that spin–orbit coupling brings. The real moments on protactinium, and their order, may be quite different, or they may vanish.", "The magnetic order is undecided, since the lowest states are too close to rank with confidence.", "The ground state's Fermi level lies about 0.5 eV above a gap of about 2.3 eV, with 2 electrons between them for every 15 atoms. r²SCAN puts the filled 5f levels of protactinium too high and the empty ones too low, which can close a gap, and then makes its magnetic order unreliable. Such salts are usually insulators, so the real crystal may well have a gap.", "Spin–orbit coupling takes the ground state's density of states at the Fermi level from 0.30 to 0.53 per eV per atom. So large a change may come from a sharp peak, and is then unreliable.", "Spin–orbit coupling takes the ground state's largest spin moment from 0.52 to 0.35 μB."]}, "run_times": {"this_property": ["Our DFT code, r²SCAN single point with density of states, 2 runs (15 atoms, 9×9×9 k-mesh, 17×17×17 k-mesh for the density of states, spin-polarised): 3.2 to 4.1 min each on 16 vCPUs (Intel Xeon).", "Of these, the runs added for the analysis of the shells (methods run: r²SCAN) used 65 vCPU-minutes.", "Of these, the runs added for the analysis of the Fermi level (methods run: r²SCAN) used 51 vCPU-minutes.", "A calculation may also rest on runs that weren't added for it."]}}